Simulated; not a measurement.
{"formula": "Ta3C2As", "space_group": "P6_3/mmc", "property": "electric field gradients and quadrupole couplings", "method": {"name": "r²SCAN", "program": "dft", "known_error": "In our tests on 74 crystals, 83 quadrupole couplings of various elements lay typically 10% from the measured ones, and within 25% four times in five, though small ones can be far off."}, "notes": ["The gradients are for atoms at rest. Vzz is the tensor's principal value of largest size. A coupling is the size of eQVzz/h, for the isotope's tabulated quadrupole moment Q (Stone, IAEA, INDC(NDS)-0833, 2021). A site's number counts its element's sites in the structure's order.", "Spin–orbit coupling is left out, which can move the gradients at and beside Ta. In our tests it moved some heavy elements' by next to nothing, and Bi's in Bi₂Se₃ by over half."], "caution": "Some of these results are doubtful; see the notes after them.", "structure": {"cell": {"a": 3.217, "c": 17.449}, "sites": [["Ta", "2a", 0, 0, 0], ["Ta", "4f", "1/3", "2/3", 0.1418], ["C", "4f", "1/3", "2/3", 0.5732], ["As", "2b", 0, 0, 0.25]], "relaxed_in": "r²SCAN", "starting_structure": "a calculated one from the Open Quantum Materials Database"}, "values": {"sites": {"Ta1": {"Vzz_1e21_V_per_m2": -1.15, "asymmetry": 0.0, "isotope": "181Ta", "quadrupole_coupling_size_MHz": 88.2, "highest_NQR_line_MHz": 18.9}, "Ta2": {"Vzz_1e21_V_per_m2": 4.02, "asymmetry": 0.0, "isotope": "181Ta", "quadrupole_coupling_size_MHz": 308, "highest_NQR_line_MHz": 66.0}, "C": {"Vzz_1e21_V_per_m2": -0.07, "asymmetry": 0.0}, "As": {"Vzz_1e21_V_per_m2": -1.25, "asymmetry": 0.0, "Vzz_axis": "along c", "isotope": "75As", "quadrupole_coupling_size_MHz": 9.39, "highest_NQR_line_MHz": 4.7}}}, "ground_state": {"method": "r²SCAN", "program": "dft", "energy_above_hull_meV_per_atom": 71, "magnetic_order": "none"}, "notes_on_the_results": {"notes": ["At As, a coarser mesh of k-points changes the gradient by 11%.", "By Löwdin's projections, As's p orbital along the axis of Vzz holds 1.28 electrons, and the two across it 1.21 each on average. These counts move charge from anions to cations, so they compare only between sites with like neighbours, and to about 0.03 electron. In our tests an imbalance of under 0.2 electron followed the gradient poorly.", "At Ta1, Ta2 and C, a coarser mesh of k-points may change the gradient by up to a quarter, or by 0.04 × 10²¹ V/m² where it is small."]}, "run_times": {"this_property": ["r²SCAN single point with electric field gradients (12 atoms, 1,600 k-points): 10 s on 16 vCPUs (AMD EPYC).", "r²SCAN single point with electric field gradients (12 atoms, 675 k-points): 15 s on 4 vCPUs (AMD EPYC).", "r²SCAN single point (12 atoms, 675 k-points): 18 s on 4 vCPUs (AMD EPYC).", "Together these used 4.9 vCPU-minutes."]}}